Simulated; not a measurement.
{"formula": "MgPd2PtO6", "space_group": "Cmmm", "property": "a calculation that gave no result", "of": {"calculation": "the study of a defect in DD-RSH-CAM", "settings": {"put": "vacancy", "on": "O"}}, "method": {"name": "the study of a defect in DD-RSH-CAM, for the crystal as relaxed in r²SCAN", "program": "dft"}, "caution": "The crystal's structure or ground state is in some doubt; see the notes after the results.", "structure": {"cell": {"a": 7.094, "b": 9.887, "c": 3.153}, "sites": [["Mg", "2a", 0, 0, 0], ["Pd", "4f", 0.25, 0.25, 0.5], ["Pt", "2b", 0.5, 0, 0], ["O", "4j", 0, 0.149, 0.5], ["O", "8p", 0.2101, 0.3737, 0]], "relaxed_in": "r²SCAN", "starting_structure": "a calculated one from the Open Quantum Materials Database"}, "ground_state": {"method": "r²SCAN", "program": "dft", "energy_above_hull_meV_per_atom": 39, "magnetic_order": "none"}, "notes_on_the_results": {"notes": ["In r²SCAN the crystal has almost no gap, so it has no permittivity from which to take a share of exact exchange.", "The remaining notes are on the crystal's structure and ground state.", "In r²SCAN, a gap as narrow as this crystal's is often half the real one, or less.", "Spin–orbit coupling takes the ground state's density of states at the Fermi level from 0.00 to 0.06 per eV per atom."]}}